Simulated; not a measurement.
{"series": "AlHBr* → AlH* + Br*, on the clean faces of conductors", "what_changes": "the face", "about": "These values are gathered from the members' own records, and the series may have further members that aren't given here. A pair of members is compared in the methods that have both. The methods disagree on it if two put it in opposite orders, each by more than any stated margin, and it's otherwise too close to tell if one is within that margin. Signs are counted likewise. A percentage is null where the mean size is within the margin. Agreement between methods doesn't show that they're right.", "quantities": [{"quantity": "the reaction's energy, in eV", "methods_and_checks": ["Plane-wave PAW DFT. rev-vdW-DF2 made the structures and vibrations, from starts that learned potentials proposed, and r²SCAN+rVV10, optB88-vdW and RPBE are single points on those structures. optB88-vdW is close kin to rev-vdW-DF2, so their agreement shows little, and RPBE has no dispersion, so it binds large fragments too weakly. A star marks what is adsorbed. Each fragment is alone in its cell on a clean face, where a film that grows is crowded and rough. Energies are electronic, with no zero-point energy unless they say so. Against 9 binding energies of H, O and small molecules on Ru, Rh and Ir, derived from measurements, the mean absolute error was 0.33 eV (29% of the mean size) in rev-vdW-DF2, 0.49 (43%) in r²SCAN+rVV10, 0.33 (29%) in optB88-vdW and 0.29 (25%) in RPBE. In rev-vdW-DF2, all of them were too strong. RPBE's error is mostly that of NH₃ and two alkanes, which it binds too weakly or not at all. In rev-vdW-DF2, 7 differences between them of over 0.2 eV (0.61 on average) were 25% off, and 100% had the right sign. So rev-vdW-DF2 missed our pass mark (0.2 eV and 25%, with differences under 50% off and 85% right in sign). Trends between faces are barely tested. No measured case had a halogen, a precursor or a large ligand, or was on Mo or a compound. In all 26 whole reactions that were checked against tabulated enthalpies (of metal halides, carbonyls and RuO₄), all four methods put the way from the gaseous precursor to the film too far uphill, by a mean 1.6 to 1.9 eV a molecule (47% to 57% of the mean size). Their spread doesn't show this error, and how it's shared among the steps is unknown."], "members": [{"member": "Al₃Sc(111)", "rev-vdW-DF2": -0.03, "r²SCAN+rVV10": -0.08, "optB88-vdW": -0.02, "RPBE": 0.13}, {"member": "Al₃Ta(110)", "rev-vdW-DF2": 0.4, "r²SCAN+rVV10": 0.6, "optB88-vdW": 0.39, "RPBE": 0.43}, {"member": "Al₃Ti(110)", "rev-vdW-DF2": 0.23, "r²SCAN+rVV10": 0.29, "optB88-vdW": 0.24, "RPBE": 0.29}, {"member": "D0₂₃-ZrAl₃(110)", "rev-vdW-DF2": -0.07, "r²SCAN+rVV10": -0.11, "optB88-vdW": -0.05, "RPBE": -0.03}, {"member": "Mo(110)", "note": "AlHBr* is 0.15 eV higher in rev-vdW-DF2 in the lowest pose found with no bond past the usual limit.", "rev-vdW-DF2": -0.39, "r²SCAN+rVV10": -0.4, "optB88-vdW": -0.35, "RPBE": -0.29}, {"member": "W(110)", "rev-vdW-DF2": -0.17, "r²SCAN+rVV10": -0.18, "optB88-vdW": -0.09, "RPBE": 0.24}, {"member": "γ-TiAl(110)", "rev-vdW-DF2": 0.12, "r²SCAN+rVV10": 0.19, "optB88-vdW": 0.13, "RPBE": 0.21}], "agreement": {"margin": 0.05, "all methods but RPBE": {"on_each_member's_sign": {"agree": 5, "disagree": 0, "too_close_to_tell": 2}, "on_each_pair's_order": {"agree": 19, "disagree": 0, "too_close_to_tell": 2}}, "all methods": {"on_each_member's_sign": {"agree": 4, "disagree": 2, "too_close_to_tell": 1}, "on_each_pair's_order": {"agree": 16, "disagree": 2, "too_close_to_tell": 3}}, "r²SCAN+rVV10 against rev-vdW-DF2": {"on_each_member's_sign": {"agree": 6, "disagree": 0, "too_close_to_tell": 1}, "on_each_pair's_order": {"agree": 20, "disagree": 0, "too_close_to_tell": 1}, "mean_difference": 0.0314, "mean_absolute_difference_as_percent_of_the_mean_size": 31.2, "mean_absolute_difference_in_changes_between_members_as_percent_of_their_mean_size": 31.0}, "optB88-vdW against rev-vdW-DF2": {"on_each_member's_sign": {"agree": 5, "disagree": 0, "too_close_to_tell": 2}, "on_each_pair's_order": {"agree": 19, "disagree": 0, "too_close_to_tell": 2}, "mean_difference": 0.0229, "mean_absolute_difference_as_percent_of_the_mean_size": 12.8, "mean_absolute_difference_in_changes_between_members_as_percent_of_their_mean_size": 10.1}, "RPBE against rev-vdW-DF2": {"on_each_member's_sign": {"agree": 4, "disagree": 1, "too_close_to_tell": 2}, "on_each_pair's_order": {"agree": 16, "disagree": 2, "too_close_to_tell": 3}, "mean_difference": 0.127, "mean_absolute_difference_as_percent_of_the_mean_size": 63.1, "mean_absolute_difference_in_changes_between_members_as_percent_of_their_mean_size": 42.3}}}, {"quantity": "the barrier, as the rise from the reactants to the highest of them, the top and the products, in eV", "methods_and_checks": ["Plane-wave PAW DFT. rev-vdW-DF2 made the structures and vibrations, from starts that learned potentials proposed, and r²SCAN+rVV10, optB88-vdW and RPBE are single points on those structures. optB88-vdW is close kin to rev-vdW-DF2, so their agreement shows little, and RPBE has no dispersion, so it binds large fragments too weakly. A star marks what is adsorbed. Each fragment is alone in its cell on a clean face, where a film that grows is crowded and rough. Energies are electronic, with no zero-point energy unless they say so. Against 15 barriers of small molecules on Ru, Rh, Ir and NiAl, derived from measurements (three are those of functionals that match molecular beams, one of them RPBE), the mean absolute error was 0.41 eV (46% of the mean size) in rev-vdW-DF2, 0.50 (55%) in r²SCAN+rVV10, 0.35 (39%) in optB88-vdW and 0.16 (18%) in RPBE. On average rev-vdW-DF2 put the 7 from the gas 0.56 eV (77%) too low, the 5 splittings on the surface 0.29 eV (31%) too low and the 3 recombinations 0.28 eV (22%) too high. In rev-vdW-DF2, 29 differences between them of over 0.2 eV (0.87 on average) were 58% off, and 86% had the right sign. So rev-vdW-DF2 missed our pass mark (0.2 eV and 25%, with differences under 50% off and 85% right in sign). RPBE met it. Trends between faces are barely tested. No measured case had a halogen, a precursor or a large ligand, or was on Mo or a silicide. In all 26 whole reactions that were checked against tabulated enthalpies (of metal halides, carbonyls and RuO₄), all four methods put the way from the gaseous precursor to the film too far uphill, by a mean 1.6 to 1.9 eV a molecule (47% to 57% of the mean size). Their spread doesn't show this error, and how it's shared among the steps is unknown."], "members": [{"member": "Al₃Sc(111)", "rev-vdW-DF2": 0.23, "r²SCAN+rVV10": 0.25, "optB88-vdW": 0.21, "RPBE": 0.35}, {"member": "Al₃Ta(110)", "rev-vdW-DF2": 0.46, "r²SCAN+rVV10": 0.6, "optB88-vdW": 0.47, "RPBE": 0.58}, {"member": "Al₃Ti(110)", "rev-vdW-DF2": 0.23, "r²SCAN+rVV10": 0.29, "optB88-vdW": 0.24, "RPBE": 0.29}, {"member": "D0₂₃-ZrAl₃(110)", "rev-vdW-DF2": 0.14, "r²SCAN+rVV10": 0.2, "optB88-vdW": 0.16, "RPBE": 0.23}, {"member": "Mo(110)", "note": "On the lowest proposed path DFT found no saddle, and its start relaxed straight to the products. AlHBr* is 0.15 eV higher in rev-vdW-DF2 in the lowest pose found with no bond past the usual limit.", "rev-vdW-DF2": 0.0, "r²SCAN+rVV10": 0.06, "optB88-vdW": 0.04, "RPBE": 0.13}, {"member": "W(110)", "rev-vdW-DF2": 0.24, "r²SCAN+rVV10": 0.33, "optB88-vdW": 0.28, "RPBE": 0.6}, {"member": "γ-TiAl(110)", "rev-vdW-DF2": 0.19, "r²SCAN+rVV10": 0.27, "optB88-vdW": 0.19, "RPBE": 0.27}], "agreement": {"margin": 0.05, "all methods but RPBE": {"on_each_member's_sign": {"agree": 6, "disagree": 0, "too_close_to_tell": 1}, "on_each_pair's_order": {"agree": 13, "disagree": 0, "too_close_to_tell": 8}}, "all methods": {"on_each_member's_sign": {"agree": 6, "disagree": 0, "too_close_to_tell": 1}, "on_each_pair's_order": {"agree": 12, "disagree": 0, "too_close_to_tell": 9}}, "r²SCAN+rVV10 against rev-vdW-DF2": {"on_each_member's_sign": {"agree": 6, "disagree": 0, "too_close_to_tell": 1}, "on_each_pair's_order": {"agree": 13, "disagree": 0, "too_close_to_tell": 8}, "mean_difference": 0.0729, "mean_absolute_difference_as_percent_of_the_mean_size": 34.2, "mean_absolute_difference_in_changes_between_members_as_percent_of_their_mean_size": 27.2}, "optB88-vdW against rev-vdW-DF2": {"on_each_member's_sign": {"agree": 6, "disagree": 0, "too_close_to_tell": 1}, "on_each_pair's_order": {"agree": 13, "disagree": 0, "too_close_to_tell": 8}, "mean_difference": 0.0143, "mean_absolute_difference_as_percent_of_the_mean_size": 9.4, "mean_absolute_difference_in_changes_between_members_as_percent_of_their_mean_size": 16.7}, "RPBE against rev-vdW-DF2": {"on_each_member's_sign": {"agree": 6, "disagree": 0, "too_close_to_tell": 1}, "on_each_pair's_order": {"agree": 13, "disagree": 0, "too_close_to_tell": 8}, "mean_difference": 0.137, "mean_absolute_difference_as_percent_of_the_mean_size": 64.4, "mean_absolute_difference_in_changes_between_members_as_percent_of_their_mean_size": 63.6}}}]}